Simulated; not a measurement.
{"formula": "C8H16Br4S4Sn", "space_group": "Cmcm", "property": "orbital make-up of the electronic states", "method": {"name": "r²SCAN+rVV10, with Löwdin's projections of the states", "program": "our DFT code", "known_error": "In our tests on 61 crystals, our DFT code and VASP agreed within 0.05 eV on a centre and 1 point on a share nine times in ten, but another choice of orbitals often changes a share by 10 to 60% of itself, and typically moves a centre by 0.1 eV, or by 0.3 for an early metal's d and 0.7 for a metal's p."}, "notes": ["Our DFT code projects the states on free atoms' orbitals, made orthogonal by Löwdin's method, and our own script averages over energy, so counts and shares are approximate.", "A shell's centre is the mean energy of the middle 80% of its filled states, over all its element's atoms, and its marks are the means around their 10% and 90% points. Its count includes its share of the bonds, so a formally empty shell has one too.", "Energies are from the valence-band top, and states are counted down to −12 eV, or −17 for Sn 5s, Sn 5p, C 2p, S 3p and Br 4p. A shell may have gaps between its marks, so its centre is a mean and needn't be a level. Weight in a distant band can pull a mark far out, and the centre too.", "The shares of the highest filled and the lowest empty state are means over any states that are degenerate with them. Those within 0.3 eV can differ, since a flatter band nearby can outweigh that state.", "The rest of the states lies in shells that aren't named, such as most elements' outer s, or in no orbital, as between the atoms.", "These states are calculated without spin–orbit coupling, which would split Br 4p and Sn 5p.", "The remaining notes are on the crystal's structure and ground state.", "The gap in r²SCAN+rVV10 is typically 20 to 30% too narrow, by our tests."], "structure": {"cell": {"a": 10.409, "b": 8.248, "c": 19.644}, "sites": [["Sn", "4c", 0, 0.1783, 0.25], ["C", "16h", 0.134, 0.4029, 0.1046], ["C", "16h", 0.1769, 0.4467, 0.566], ["H", "16h", 0.0982, 0.3798, 0.5425], ["H", "16h", 0.1055, 0.3036, 0.0711], ["H", "16h", 0.2125, 0.3623, 0.1371], ["H", "16h", 0.2248, 0.3642, 0.6009], ["S", "8e", 0.2085, 0, 0], ["S", "8f", 0, 0.4414, 0.162], ["Br", "8f", 0, 0.017, 0.648], ["Br", "8g", 0.2484, 0.1958, 0.25]], "relaxed_in": "r²SCAN+rVV10", "starting_structure": "a measured one from the Crystallography Open Database"}, "values": {"filled_shells": {"Sn 5s": {"electrons_per_atom": 1.2, "centre_eV": -7.88, "lower_mark_eV": -14.5, "upper_mark_eV": -5.8}, "Sn 5p": {"electrons_per_atom": 1.9, "centre_eV": null, "lower_mark_eV": null, "upper_mark_eV": -2.7}, "C 2p": {"electrons_per_atom": 3.3, "centre_eV": null, "lower_mark_eV": null, "upper_mark_eV": -2.9}, "H 1s": {"electrons_per_atom": 0.7, "centre_eV": -5.7, "lower_mark_eV": -10.1, "upper_mark_eV": -2.8}, "S 3p": {"electrons_per_atom": 4.1, "centre_eV": null, "lower_mark_eV": null, "upper_mark_eV": -0.2}, "Br 4p": {"electrons_per_atom": 5.4, "centre_eV": -1.75, "lower_mark_eV": -3.8, "upper_mark_eV": -0.9}}, "shares_within_0.3_eV_of_the_valence_band_top_percent": {"S 3p": 84, "C 2p": 6, "Br 4p": 4, "H 1s": 3, "the rest": 3}, "shares_within_0.3_eV_of_the_conduction_band_bottom_percent": {"Br 4p": 40, "Sn 5s": 36, "S 3p": 17, "C 2p": 1, "Sn 5p": 1, "H 1s": 1, "the rest": 5}, "shares_of_the_highest_filled_state_percent": {"S 3p": 89, "C 2p": 4, "H 1s": 3, "Br 4p": 2, "the rest": 2}, "shares_of_the_lowest_empty_state_percent": {"Br 4p": 41, "Sn 5s": 37, "S 3p": 13, "C 2p": 1, "H 1s": 1, "Sn 5p": 1, "the rest": 7}}, "ground_state": {"method": "r²SCAN+rVV10", "program": "our DFT code", "energy_above_hull_meV_per_atom": 46, "magnetic_order": "none"}, "notes_on_the_results": {"notes": ["Part of Sn 5p lies far down, among the s bands, which pull its lower mark down to −14.4 eV, and can pull its centre too, which comes out at −5.94 eV, so neither is given as a value.", "Part of C 2p lies far down, among the s bands, which pull its lower mark down to −10.8 eV, and can pull its centre too, which comes out at −5.71 eV, so neither is given as a value.", "Part of S 3p lies far down, among the s bands, which pull its lower mark down to −8.3 eV, and can pull its centre too, which comes out at −2.92 eV, so neither is given as a value."]}, "run_times": {"this_property": ["Our DFT code, r²SCAN+rVV10 single point with density of states (66 atoms, 48 k-points, 243-point k-mesh for the density of states): 94 s on 16 vCPUs (AMD EPYC)."]}}